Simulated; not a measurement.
{"formula": "Ba4Pd2Bi5", "space_group": "P2/m", "property": "Bader charges", "method": {"name": "r²SCAN+rVV10, with Bader's analysis of the density", "program": "our DFT code", "known_error": "In our tests on over 100 crystals, our DFT code's and VASP's mean charges of an element differed by 0.01 e in the median, and by about 0.3 e at most, in perchlorates, where our DFT code's match a calculation with all the electrons."}, "notes": ["Sites are numbered by element in the order of the structure's list, and are given only where an element's atoms differ by 0.05 e or more.", "A Bader charge is not an oxidation state: in a salt it's usually smaller, and in an alloy it also counts how the atoms share the space.", "Our own script averages the atoms' charges, and gives any maximum of the density on a bond between two like atoms of a non-metal or metalloid to those atoms.", "Electrons between the atoms, as in an electride, count as an atom's unless the density has a maximum there.", "The values leave out spin–orbit coupling."], "structure": {"cell": {"a": 7.986, "b": 4.998, "c": 9.488, "beta": 91.08}, "sites": [["Ba", "2m", 0.2531, 0, 0.6049], ["Ba", "2m", 0.2794, 0, 0.1349], ["Pd", "2n", 0.4252, 0.5, 0.37], ["Bi", "1b", 0, 0.5, 0], ["Bi", "2n", 0.0839, 0.5, 0.3483], ["Bi", "2n", 0.3796, 0.5, 0.8667]], "relaxed_in": "r²SCAN+rVV10", "starting_structure": "a calculated one from the Alexandria database"}, "values": {"mean_charges_e": {"Ba": 1.27, "Pd": -0.8, "Bi": -0.7}, "charges_of_unlike_sites_e": {"Bi1": -0.59, "Bi2": -0.74, "Bi3": -0.71}, "mean_basin_volumes_Å3": {"Ba": 29.3, "Pd": 28.9, "Bi": 40.8}}, "ground_state": {"method": "r²SCAN+rVV10", "program": "our DFT code", "energy_above_hull_meV_per_atom": 87, "magnetic_order": "none"}, "run_times": {"this_property": ["Our DFT code, r²SCAN+rVV10 single point with Bader charges (11 atoms, 240 k-points): 30 s on 16 vCPUs (Intel Xeon)."]}}